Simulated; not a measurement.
{"series": "Metals' own adatoms on metals' bcc (110) faces", "what_changes": "the metal", "about": "These values are gathered from the members' own records, and the series may have further members that aren't given here. A pair of members is compared in the methods that have both. The methods disagree on it if two put it in opposite orders, each by more than any stated margin, and it's otherwise too close to tell if one is within that margin. Signs are counted likewise. A percentage is null where the mean size is within the margin. Agreement between methods doesn't show that they're right.", "quantities": [{"quantity": "barrier for hopping, in the easiest direction, in eV", "methods_and_checks": ["Plane-wave PAW in the DFT code. Sites and paths were searched on a learned potential that was corrected to each member's first method, and were converged in every semilocal one, while any hybrid's values are single points. A barrier for hopping is the highest saddle on the lowest route that was found from the adatom's lowest site to a copy of it, less that site's energy. On flat faces, mostly of metals, r²SCAN+rVV10's barriers have a median error of 26% against 87 measurements, which misses our mark of 20%."], "members": [{"member": "V(110)", "note": "Its own record lists a doubt.", "PBEsol": 0.128, "r²SCAN+rVV10": 0.125, "RPBE": 0.105}, {"member": "Fe(110)", "RPBE": 0.235, "r²SCAN+rVV10": 0.299}, {"member": "Nb(110)", "note": "Its own record lists a doubt.", "r²SCAN+rVV10": 0.296, "PBEsol": 0.296, "RPBE": 0.268}, {"member": "Mo(110)", "r²SCAN+rVV10": 0.585, "PBEsol": 0.595, "RPBE": 0.559}, {"member": "W(110)", "r²SCAN+rVV10": 0.969, "PBEsol": 0.958, "RPBE": 0.92}], "agreement": {"margin": 0.02, "RPBE against r²SCAN+rVV10": {"on_each_member's_sign": {"agree": 5, "disagree": 0}, "on_each_pair's_order": {"agree": 9, "disagree": 0, "too_close_to_tell": 1}, "mean_difference": -0.0374, "mean_absolute_difference_as_percent_of_the_mean_size": 8.2, "mean_absolute_difference_in_changes_between_members_as_percent_of_their_mean_size": 5.6}, "PBEsol against r²SCAN+rVV10": {"on_each_member's_sign": {"agree": 4, "disagree": 0}, "on_each_pair's_order": {"agree": 6, "disagree": 0}, "mean_difference": 0.0005, "mean_absolute_difference_as_percent_of_the_mean_size": 1.2, "mean_absolute_difference_in_changes_between_members_as_percent_of_their_mean_size": 2.3}}}, {"quantity": "adsorption energy, in eV", "methods_and_checks": ["Plane-wave PAW in the DFT code. Sites and paths were searched on a learned potential that was corrected to each member's first method, and were converged in every semilocal one, while any hybrid's values are single points. An adsorption energy is from the clean slab and the free atom, and is negative where the atom binds. Against 26 measured adsorption energies of metal atoms, nearly all on metals, r²SCAN+rVV10's median error is 26% (0.53 eV; always guessing the measured median gives 15%), and it binds too strongly in 21. That misses our mark of 10%."], "members": [{"member": "V(110)", "note": "Its own record lists a doubt.", "PBEsol": -4.989, "r²SCAN+rVV10": -4.227, "RPBE": -4.122}, {"member": "Fe(110)", "RPBE": -3.574, "r²SCAN+rVV10": -4.289}, {"member": "Nb(110)", "note": "Its own record lists a doubt.", "r²SCAN+rVV10": -5.354, "PBEsol": -6.141, "RPBE": -5.054}, {"member": "Mo(110)", "r²SCAN+rVV10": -4.819, "PBEsol": -5.888, "RPBE": -4.673}, {"member": "W(110)", "r²SCAN+rVV10": -6.984, "PBEsol": -7.724, "RPBE": -6.52}], "agreement": {"margin": 0.02, "all methods": {"on_each_member's_sign": {"agree": 5, "disagree": 0}, "on_each_pair's_order": {"agree": 9, "disagree": 1}}, "RPBE against r²SCAN+rVV10": {"on_each_member's_sign": {"agree": 5, "disagree": 0}, "on_each_pair's_order": {"agree": 9, "disagree": 1}, "mean_difference": 0.346, "mean_absolute_difference_as_percent_of_the_mean_size": 6.7, "mean_absolute_difference_in_changes_between_members_as_percent_of_their_mean_size": 23.4}, "PBEsol against r²SCAN+rVV10": {"on_each_member's_sign": {"agree": 4, "disagree": 0}, "on_each_pair's_order": {"agree": 6, "disagree": 0}, "mean_difference": -0.839, "mean_absolute_difference_as_percent_of_the_mean_size": 15.7, "mean_absolute_difference_in_changes_between_members_as_percent_of_their_mean_size": 11.5}}}]}